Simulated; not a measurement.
{"formula": "LiAgCo2F8", "space_group": "Cmmm", "property": "a calculation that gave no result", "of": {"calculation": "a fit to the energies of spin orders", "settings": {"transition": "Néel"}}, "method": {"name": "a fit to the energies of spin orders, for the crystal as relaxed in r²SCAN+U (U = 2.3 eV on Co)", "program": "The DFT code for the ground state"}, "notes": ["The remaining notes are on the crystal's structure and ground state.", "In our tests on five chlorides and bromides, the gap in r²SCAN with a U was up to 1.5 eV too narrow. We have tested no fluoride, whose gap may be several eV too narrow.", "r²SCAN+U can choose the wrong magnetic order, or give one to a crystal that really has none."], "structure": {"cell": {"a": 6.576, "b": 7.091, "c": 6.249}, "sites": [["Li", "2a", 0, 0, 0], ["Ag", "2d", 0, 0, 0.5], ["Co", "4l", 0, 0.5, 0.2422], ["F", "4i", 0, 0.3161, 0], ["F", "4j", 0, 0.3303, 0.5], ["F", "8o", 0.2184, 0, 0.225]], "relaxed_in": "r²SCAN+U (U = 2.3 eV on Co)", "starting_structure": "a calculated one from the Alexandria database"}, "ground_state": {"method": "r²SCAN+U", "program": "dft", "energy_above_hull_meV_per_atom": 33, "magnetic_order": "antiferromagnetic"}, "notes_on_the_results": {"notes": ["The calculation in r²SCAN+U (U = 2.3 eV on Co) gave no ordering temperature. The couplings were to be fitted to the energies of collinear orders. 14 runs were made, in cells of up to 24 atoms, of which 7 are left out, for moments that changed their sizes or directions. The k-meshes have 64 to 128 points. That leaves too few to fix the couplings, so there are no values. Spins that turn over or change size with their order don't follow a Heisenberg model."]}, "run_times": {"this_calculation": ["r²SCAN+U single point, 11 runs (24 atoms, spin-polarised): from 10 s (64 k-points) to 36 s (72 k-points) on 16 vCPUs (Intel Xeon), summing to 3.0 min.", "r²SCAN+U single point, 3 runs (12 atoms, 128 k-points, spin-polarised): 23 to 39 s each on 4 vCPUs (Intel Xeon), summing to 86 s.", "Together these used 54 vCPU-minutes."]}}